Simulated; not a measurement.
{"formula": "YVFe4", "space_group": "F-43m", "property": "orbital make-up of the electronic states", "method": {"name": "r²SCAN, with Löwdin's projections of the states", "program": "our DFT code", "known_error": "In our tests on 61 crystals, our DFT code and VASP agreed within 0.05 eV on a centre and 1 point on a share nine times in ten, but another choice of orbitals often changes a share by 10 to 60% of itself, and typically moves a centre by 0.1 eV, or by 0.3 for an early metal's d and 0.7 for a metal's p."}, "notes": ["Our DFT code projects the states on free atoms' orbitals, made orthogonal by Löwdin's method, and our own script averages over energy, so counts and shares are approximate.", "A shell's centre is the mean energy of the middle 80% of its filled states, over all its element's atoms, and its marks are the means around their 10% and 90% points. Its count includes its share of the bonds, so a formally empty shell has one too.", "Energies are from the Fermi level, and states are counted down to −12 eV, or −17 for Y 4d and V 3d. A shell may have gaps between its marks, so its centre is a mean and needn't be a level. Weight in a distant band can pull a mark far out, and the centre too.", "Densities of states are of both spins, and are converged to about 5%, except beside narrow peaks and in dips. Those at the Fermi level are averaged over about 0.1 eV, so beside a steep edge they take in its tail.", "The rest of the states lies in shells that aren't named, such as most elements' outer s, or in no orbital, as between the atoms. Most metals' empty p shells aren't projected on, so their neighbours' counts and shares take in part of that weight.", "The d shell of Y is wide enough to take in part of the neighbours' states, so its weight in the filled states and at the Fermi level can be too high.", "The remaining notes are on the crystal's structure and ground state.", "r²SCAN puts the magnetic metals Cr, Fe and Co too low in energy beside many of their compounds, so one that has been made can seem unstable, most of all where that element is among its competing phases.", "r²SCAN can give a metal moments that are too large, or that the real one lacks, and can choose the wrong order."], "structure": {"cell": {"a": 7.087}, "sites": [["Y", "4a", 0, 0, 0], ["V", "4c", 0.25, 0.25, 0.25], ["Fe", "16e", 0.6242, 0.6242, 0.6242]], "relaxed_in": "r²SCAN", "starting_structure": "a calculated one from the Alexandria database"}, "values": {"filled_shells": {"Y 4d": {"electrons_per_atom": 2.6, "centre_eV": -2.54, "lower_mark_eV": -4.6, "upper_mark_eV": -0.7}, "V 3d": {"electrons_per_atom": 3.8, "centre_eV": -2.03, "lower_mark_eV": -3.6, "upper_mark_eV": -0.8}, "Fe 3d": {"electrons_per_atom": 6.8, "centre_eV": -2.62, "lower_mark_eV": -4.2, "upper_mark_eV": -1.0}}, "states_at_the_fermi_level_per_eV_per_atom": 0.71, "mean_states_per_eV_per_atom_in_ranges_from_the_fermi_level": {"−1.5 to 0 eV": 1.04, "−0.3 to 0 eV": 0.62, "0 to 0.3 eV": 0.81, "0 to 1.5 eV": 1.05}, "shares_at_the_fermi_level_percent": {"Fe 3d": 54, "V 3d": 21, "Y 4d": 9, "the rest": 15}, "states_at_the_fermi_level_per_eV_per_atom_of_its_element": {"Y 4d": 0.4, "V 3d": 0.92, "Fe 3d": 0.58}}, "ground_state": {"method": "r²SCAN", "program": "our DFT code", "energy_above_hull_meV_per_atom": 115, "magnetic_order": "ferrimagnetic"}, "notes_on_the_results": {"notes": ["Within 1.5 eV of the Fermi level the density of states, per eV and atom and averaged over about 0.1 eV, is highest (1.99) at −1.20 eV. It stays above half of that from −2.12 to −0.68 eV, which reaches beyond those 1.5 eV. Within 1.5 eV of the Fermi level it is lowest (0.25) at −0.45 eV."]}, "run_times": {"this_property": ["Our DFT code, r²SCAN single point with density of states (6 atoms, 9×9×9 k-mesh, 16×16×16 k-mesh for the density of states, spin-polarised): 44 s on 4 vCPUs (AMD EPYC)."]}}